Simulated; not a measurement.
{"formula": "Sr2Pd4ZnGa3", "space_group": "P-4m2", "property": "electric field gradients and quadrupole couplings", "method": {"name": "r²SCAN", "program": "dft", "known_error": "In our tests on 74 crystals, 83 quadrupole couplings of various elements lay typically 10% from the measured ones, and within 25% four times in five, though small ones can be far off."}, "caution": "Some of these results are doubtful; see the notes after them.", "structure": {"cell": {"a": 4.433, "c": 10.109}, "sites": [["Sr", "2g", 0, 0.5, 0.2474], ["Pd", "1a", 0, 0, 0], ["Pd", "1b", 0.5, 0.5, 0], ["Pd", "2g", 0, 0.5, 0.6282], ["Zn", "1c", 0.5, 0.5, 0.5], ["Ga", "1d", 0, 0, 0.5], ["Ga", "2g", 0, 0.5, 0.8789]], "relaxed_in": "r²SCAN", "starting_structure": "a calculated one from the Alexandria database"}, "values": {"sites": null}, "ground_state": {"method": "r²SCAN", "program": "dft", "energy_above_hull_meV_per_atom": 8, "magnetic_order": "none"}, "notes_on_the_results": {"notes": ["The gradients are for atoms at rest. Vzz is the tensor's principal value of largest size, in 10²¹ V/m², and η its asymmetry. C_Q is the size of eQVzz/h, for ⁶⁹Ga, which has spin 3/2 and Q = +171 mb (Stone, IAEA, INDC(NDS)-0833, 2021). A site's number counts its element's sites in the structure's order. None is given as a value, since a gradient at Ga didn't settle.", "The gradient at Ga1 didn't settle, since its Vzz of about −0.29 changes by 0.13 on a coarser mesh of k-points.", "At Ga2, Vzz = −3.07 along c (towards a neighbouring Pd) and η = 0.02, so ⁶⁹Ga has C_Q = 12.7 MHz and its NQR line at 6.35 MHz.", "By Löwdin's projections, Ga2's p orbital along the axis of Vzz holds 0.80 electrons, and the two across it 0.72 each on average. These counts move charge from anions to cations, so they compare only between sites with like neighbours, and to about 0.03 electron. In our tests an imbalance of under 0.2 electron followed the gradient poorly.", "Vzz at other sites: Sr −0.90, Pd1 +7.78, Pd2 +7.82, Pd3 −3.62 (with η = 0.86, so of unsure sign), Zn +3.13.", "At another element's site that isn't called unsure, a coarser mesh of k-points may change the gradient by up to a quarter, or by 0.04 × 10²¹ V/m² where it is small."]}, "run_times": {"this_property": ["r²SCAN single point with electric field gradients, 2 runs (10 atoms): 18 s (968 k-points) and 31 s (1,960 k-points) on 16 vCPUs (AMD EPYC).", "r²SCAN single point (10 atoms, 432 k-points): 50 s on 4 vCPUs (AMD EPYC).", "Together these used 16 vCPU-minutes."]}}